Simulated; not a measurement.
{"formula": "HfH2", "space_group": "I4/mmm", "property": "Bader charges", "method": {"name": "r²SCAN, with Bader's analysis of the density", "program": "our DFT code", "known_error": "In our tests on over 100 crystals, our DFT code's and VASP's mean charges of an element differed by 0.01 e in the median, and by about 0.3 e at most, in perchlorates, where our DFT code's match a calculation with all the electrons."}, "notes": ["A Bader charge is not an oxidation state: in a salt it's usually smaller, and in an alloy it also counts how the atoms share the space.", "Our own script averages the atoms' charges, and gives any maximum of the density on a bond between two like atoms of a non-metal or metalloid to those atoms.", "Electrons between the atoms, as in an electride, count as an atom's unless the density has a maximum there.", "The values leave out spin–orbit coupling."], "structure": {"cell": {"a": 3.465, "c": 4.308}, "sites": [["Hf", "2a", 0, 0, 0], ["H", "4d", 0, 0.5, 0.25]], "relaxed_in": "r²SCAN", "starting_structure": "a measured one from the Crystallography Open Database"}, "values": {"mean_charges_e": {"Hf": 1.6, "H": -0.8}, "mean_basin_volumes_Å3": {"Hf": 13.8, "H": 6.0}}, "ground_state": {"method": "r²SCAN", "program": "our DFT code", "energy_above_hull_meV_per_atom": 0, "magnetic_order": "none"}, "run_times": {"this_property": ["Our DFT code, r²SCAN single point with Bader charges (3 atoms, 20×20×20 k-mesh): 7 s on 4 vCPUs (AMD EPYC)."]}}